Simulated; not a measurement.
{"formula": "Cs3YTh2Te6", "space_group": "C2/m", "property": "orbital make-up of the electronic states", "method": {"name": "r²SCAN+rVV10, with Löwdin's projections of the states", "program": "our DFT code", "known_error": "In our tests on 61 crystals, our DFT code and VASP agreed within 0.05 eV on a centre and 1 point on a share nine times in ten, but another choice of orbitals often changes a share by 10 to 60% of itself, and typically moves a centre by 0.1 eV, or by 0.3 for an early metal's d and 0.7 for a metal's p."}, "notes": ["Our DFT code projects the states on free atoms' orbitals, made orthogonal by Löwdin's method, and our own script averages over energy, so counts and shares are approximate.", "A shell's centre is the mean energy of the middle 80% of its filled states, over all its element's atoms, and its marks are the means around their 10% and 90% points. Its count includes its share of the bonds, so a formally empty shell has one too.", "Energies are from the Fermi level, and states are counted down to −12 eV, or −17 for Cs 5p, Y 4d, Th 6d, Te 5s and Te 5p. A shell may have gaps between its marks, so its centre is a mean and needn't be a level. Weight in a distant band can pull a mark far out, and the centre too.", "Densities of states are of both spins, and are converged to about 5%, except beside narrow peaks and in dips. Those at the Fermi level are averaged over about 0.1 eV, so beside a steep edge they take in its tail.", "The empty d shell of Cs isn't projected on, though those of Ca, Sr and Ba are. So the other atoms' figures take in part of that weight, and can read up to about a fifth higher than they would beside one of those three.", "The rest of the states lies in shells that aren't named, such as most elements' outer s, or in no orbital, as between the atoms. Most metals' empty p shells aren't projected on, so their neighbours' counts and shares take in part of that weight.", "The d shells of Y and Th are wide enough to take in part of the neighbours' states, so their weight in the filled states and at the Fermi level can be too high.", "The f shell of Th is empty in the free atom, so its count is mixed in from other states, and its weight in the filled states and at the Fermi level depends much on the projection.", "These states are calculated without spin–orbit coupling, which would split Cs 5p, Te 5p, Th 5f and Th 6d."], "values": {"filled_shells": {"Cs 5p": {"electrons_per_atom": 6.0, "centre_eV": -10.41, "lower_mark_eV": -10.9, "upper_mark_eV": -10.2}, "Y 4d": {"electrons_per_atom": 1.9, "centre_eV": null, "lower_mark_eV": null, "upper_mark_eV": -0.2}, "Th 6d": {"electrons_per_atom": 2.7, "centre_eV": null, "lower_mark_eV": null, "upper_mark_eV": -0.2}, "Th 5f": {"electrons_per_atom": 0.5, "centre_eV": -2.77, "lower_mark_eV": -4.4, "upper_mark_eV": -0.7}, "Te 5s": {"electrons_per_atom": 1.7, "centre_eV": -12.01, "lower_mark_eV": -12.3, "upper_mark_eV": -10.8}, "Te 5p": {"electrons_per_atom": 4.7, "centre_eV": -3.52, "lower_mark_eV": -4.6, "upper_mark_eV": -2.7}}, "states_at_the_fermi_level_per_eV_per_atom": 0.53, "mean_states_per_eV_per_atom_in_ranges_from_the_fermi_level": {"−1.5 to 0 eV": 0.11, "−0.3 to 0 eV": 0.43, "0 to 0.3 eV": 0.75, "0 to 1.5 eV": 1.74}, "shares_at_the_fermi_level_percent": {"Th 6d": 49, "Y 4d": 17, "Th 5f": 13, "Te 5p": 8, "the rest": 13}, "states_at_the_fermi_level_per_eV_per_atom_of_its_element": {"Y 4d": 1.06, "Th 6d": 1.55, "Th 5f": 0.41, "Te 5s": 0.004, "Te 5p": 0.089}}, "structure": {"cell": {"a": 7.788, "b": 13.479, "c": 9.366, "beta": 106.08}, "sites": [["Cs", "2a", 0, 0, 0], ["Cs", "4g", 0, 0.3311, 0], ["Y", "2d", 0, 0.5, 0.5], ["Th", "4h", 0, 0.1661, 0.5], ["Te", "4i", 0.239, 0, 0.7001], ["Te", "8j", 0.2303, 0.3358, 0.6987]], "relaxed_in": "r²SCAN+rVV10", "starting_structure": "a calculated one from the Alexandria database"}, "ground_state": {"method": "r²SCAN+rVV10", "program": "our DFT code", "energy_above_hull_meV_per_atom": 22, "magnetic_order": "none"}, "notes_on_the_results": {"notes": ["Part of Y 4d lies far down, among the s bands, which pull its lower mark down to −9.2 eV, and can pull its centre too, which comes out at −3.44 eV, so neither is given as a value.", "Part of Th 6d lies far down, among the s bands, which pull its lower mark down to −9.6 eV, and can pull its centre too, which comes out at −3.64 eV, so neither is given as a value.", "Within 1.5 eV of the Fermi level the density of states, per eV and atom and averaged over about 0.1 eV, is highest (3.93) at +1.15 eV. It stays above half of that from +0.93 to +1.38 eV. Unaveraged, it is under 0.002, as in a gap or a very light band, from about −2.18 to −0.53 eV."]}, "run_times": {"this_property": ["Our DFT code, r²SCAN+rVV10 single point with density of states (12 atoms, 144 k-points, 800-point k-mesh for the density of states): 1.7 min on 16 vCPUs (Intel Xeon)."]}}